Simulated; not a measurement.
{"material": "amorphous Si₃₇B₃₄P₂₉ oxide", "nominal_atomic_percent": {"B": 11.43, "O": 66.39, "P": 9.75, "Si": 12.44}, "how_its_cells_were_made": "The learned potential PET-MAD-S 1.6 cooled 6 melts of about 102 atoms (starting temperature 3800 to 4500 K) at 100 to 120 K/ps, with its pressure corrected to DFT's, to 45% of their starting temperature, and then to 300 K in a few ps. VASP, in r²SCAN+rVV10 without spin, then relaxed each glass's atoms and volume at 0 K. Springs kept the hot anions from pairing. So fast a quench leaves more disorder than a real glass has, and the composition may really crystallise or unmix.", "cell": "Number 5 of 6. One cell's values scatter about the glass's.", "atoms_in_the_cell": {"B": 11, "O": 68, "P": 11, "Si": 12}, "structure": {"method": "A learned potential's quench, last relaxed in r²SCAN+rVV10 by our DFT code.", "cubic_cell_side_angstrom": 10.995, "positions_angstrom": {"B": [[9.96, 10.94, 10.62], [6.48, 7.58, 10.22], [0.13, 4.2, 5.87], [10.12, 5.54, 7.59], [8.09, 2.64, 5.79], [3.38, 0.04, 4.39], [4.72, 6.08, 3.48], [5.31, 9.74, 6.34], [3.54, 9.88, 8.29], [10.94, 2.06, 10.38], [1.98, 2.67, 6.1]], "O": [[7.33, 8.78, 2.8], [2.38, 7.26, 2.83], [7.99, 1.35, 6.14], [2.59, 9.81, 0.71], [5.7, 6.81, 2.9], [3.19, 2.86, 5.44], [4.82, 2.44, 2.58], [3.53, 1.82, 9.36], [0.18, 10.4, 10.92], [5.71, 3.03, 5.09], [3.92, 4.18, 8.29], [9.15, 10.03, 5.82], [7.5, 10.94, 3.94], [0.99, 1.57, 9.68], [2.34, 10.65, 5.21], [3.69, 8.81, 9.11], [7.79, 4.11, 10.69], [2.17, 5.22, 6.84], [7.52, 5.39, 5.16], [8.9, 10.16, 10.25], [4.86, 8.96, 1.71], [9.46, 8.9, 7.99], [10.67, 5.14, 4.94], [7.28, 8.2, 9.31], [5.35, 6.94, 9.82], [0.88, 3.15, 5.48], [10.89, 6.37, 8.36], [10.83, 6.78, 3.17], [4.24, 6.35, 4.71], [4.67, 0.43, 0.9], [8.42, 3.02, 4.51], [9.85, 1.31, 10.67], [9.61, 7.59, 10.28], [4.34, 4.9, 2.85], [6.69, 1.95, 0.52], [1.15, 8.13, 10.04], [0.49, 4.34, 2.61], [6.24, 10.91, 10.02], [0.38, 9.31, 6.5], [10.64, 4.37, 7.12], [8.82, 5.9, 7.28], [0.48, 5.74, 10.86], [4.86, 1.97, 7.15], [2.41, 4.14, 0.5], [1.94, 1.99, 7.27], [4.43, 10.13, 7.29], [3.41, 10.65, 3.1], [4.94, 8.87, 5.33], [2.94, 6.28, 9.06], [9.08, 5.12, 3.05], [5.44, 4.06, 0.71], [6.8, 7.61, 0.56], [4.43, 0.8, 4.95], [10.36, 0.28, 7.73], [8.0, 3.56, 6.82], [2.49, 8.06, 5.77], [1.54, 4.27, 9.12], [6.58, 10.23, 6.35], [4.5, 7.18, 7.21], [6.72, 4.2, 2.79], [2.43, 10.66, 8.48], [10.99, 3.37, 10.81], [0.77, 8.9, 3.94], [5.89, 3.01, 9.43], [6.96, 10.82, 1.52], [0.51, 8.42, 1.55], [9.34, 10.31, 2.28], [6.37, 5.38, 7.46]], "P": [[10.1, 10.0, 7.08], [1.21, 4.36, 10.72], [10.62, 5.22, 3.37], [1.02, 7.78, 2.86], [7.58, 5.07, 6.73], [7.93, 10.21, 2.61], [4.6, 2.23, 5.61], [5.27, 3.79, 2.3], [6.56, 3.37, 10.8], [2.61, 5.01, 8.23], [6.13, 0.48, 0.36]], "Si": [[3.85, 10.2, 1.62], [4.03, 7.56, 5.73], [7.78, 10.88, 5.54], [1.52, 9.25, 5.35], [8.79, 8.75, 9.5], [6.13, 8.02, 1.96], [4.19, 7.31, 8.78], [7.88, 4.41, 3.89], [2.17, 1.24, 8.68], [1.16, 9.21, 0.27], [4.57, 2.73, 8.56], [0.04, 6.96, 9.86]]}}, "density": {"method": "The volume that VASP's r²SCAN+rVV10 gave after the learned potential's quench.", "known_error": "It was 4% from the measured density (root mean square) in 45 oxide glasses and dense films.", "g_per_cm3": 2.35}, "thermal_conductivity": {"method": "Calculated by the harmonic theory of Allen and Feldman, in r²SCAN+rVV10 without spin, by our plane-wave PAW DFT code. That relaxed the cell's atoms again at its volume, to 0.003 eV/Å, and found its force constants by perturbation theory, at 500 eV and Γ. They were interpolated to 4×4×4 wavevectors, with the long-ranged forces of the Born charges. A mode's diffusivity sums its couplings to the others by the heat flux, and we gave that sum's delta function a Gaussian's standard deviation of 1.6 meV, which is four spacings of the lower half of the modes. The modes have Bose–Einstein statistics, and the structure is frozen at every temperature. Anharmonicity, the long free paths of sound waves, any electrons' heat and a film's interfaces are left out.", "known_error": "It usually reads low, and it failed its check on films. For about 55 bulk oxide glasses at room temperature, it gave a median 0.8 of the measured value, and 0.65 to 1.1 for eight in ten. About a quarter of those were measured as diffusivities, which we multiplied by our own heat capacities. For 19 oxide and nitride films the median was 0.8 too, but that range was 0.5 to 1.6, and it predicted the changes between one laboratory's films no better than assuming none. In–Zn and In–Ga–Zn oxides read 0.45 to 0.75, and no oxide of Hf or Zr could be checked. Other temperatures are nearly unchecked, and the cold values can be much lower still, as Si₃N₄'s was at 100 K.", "at_300_k_w_per_m_k": 0.685, "along_x_y_and_z_at_300_k_w_per_m_k": [0.627, 0.746, 0.68], "by_temperature_w_per_m_k": {"100 K": 0.338, "150 K": 0.464, "200 K": 0.557, "250 K": 0.629, "300 K": 0.685, "400 K": 0.766, "500 K": 0.82, "600 K": 0.858}}, "dielectric_response": {"method": "Perturbation theory in r²SCAN+rVV10 by our DFT code, on a shifted 2×2×2 mesh, with the ions' part from the harmonic modes at Γ. One soft mode can dominate that part in a cell.", "known_error": "These weren't themselves checked against measurements. In 356 oxide cells both constants were a median 2% above those of a method in VASP, whose static constant erred by about 25% against measured oxides. That one was 1.6 to 1.8 times too high for five of nine films with much La or Zr, and only 0.4 to 0.6 of the four highest measured constants, those of Nb₂O₅, SrTa₂O₆, LaLuO₃ and a bismuth borate.", "electronic_dielectric_constant": 2.29, "static_dielectric_constant": 4.25, "mean_born_charges_e": {"B": 2.37, "O": -1.55, "P": 3.51, "Si": 3.4}}, "run_times": ["r²SCAN+rVV10 relaxation, perturbation theory with a field and Allen–Feldman sums in our DFT code (102 atoms): 362 s on 16 vCPUs (AMD EPYC)."]}